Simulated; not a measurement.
{"formula": "Y2NiZnC", "space_group": "P4/mmm", "property": "relaxed structure and formation energy", "method": {"name": "r²SCAN", "program": "dft", "known_error": "On alloys and other crystals with few anions or none in our tests, it missed measured formation enthalpies by 0.05 eV per atom and volumes by 1.5% on average. Its competing phases and elements may have used any of our builds. Put on one zero, their energies agreed within 0.13 meV per atom in nine of ten, but about one magnetic run in fifty ended in another state."}, "notes": ["A learned potential took the relaxation's first steps, and DFT finished it. No distortion of lower symmetry was looked for, except any that an order of spins or orbitals brings, so the crystal may be unstable against one.", "The hull is built from a list of measured and predicted phases of these elements, in the same method. Most of those were relaxed by a learned potential and then loosely by DFT, which in a few left the potential's cell as it was.", "In our tests the cohesive energies of 22 transition metals missed by 0.4 eV per atom on average, and a compound carries its elements' errors in proportion.", "The states at the Fermi level are averaged over about 0.1 eV.", "Our list of phases has no other structure of this formula, so none was compared."], "values": {"formation_energy_eV_per_atom": -0.376, "energy_above_hull_meV_per_atom": 76, "cohesive_energy_eV_per_atom": 4.77, "band_gap_eV": 0.0, "states_at_fermi_level_per_eV_per_atom": 0.75, "unenhanced_sommerfeld_coefficient_mJ_per_K2_per_mol_of_atoms": 1.77, "density_g_per_cm3": 5.76, "volume_Å3_per_atom": 18.11, "magnetic_order": "none", "dimensions_of_bonding": 3, "is_polar": false, "nearest_neighbours_Å": {"Ni–C": 1.83, "Y–C": 2.49, "Y–Zn": 3.09}, "neighbours": {"Y": "2 C at 2.49 Å (180° apart), 4 Ni at 3.09 Å, 4 Zn at 3.09 Å and 6 Y (4 at 3.52 and 2 at 3.65 Å)", "Ni": "2 C at 1.83 Å (180° apart) and 8 Y at 3.09 Å", "Zn": "8 Y at 3.09 Å", "C": "2 Ni at 1.83 Å (180° apart) and 4 Y at 2.49 Å [CNi₂Y₄ octahedron]"}, "shortest_distances_of_other_pairs_Å": {"Ni–Zn": 3.52, "Ni–Ni": 3.65, "Zn–Zn": 3.65}, "lowest_mixture_of_other_formulas": [{"formula": "YNiC", "space_group": "P4_2/mmc", "share_of_atoms": 0.429, "formation_energy_eV_per_atom": -0.474, "structure_is_by_analogy": true}, {"formula": "YZn2", "space_group": "Imma", "share_of_atoms": 0.257, "formation_energy_eV_per_atom": -0.453, "structure_is_by_analogy": true}, {"formula": "Y2C", "space_group": "R-3m", "share_of_atoms": 0.171, "formation_energy_eV_per_atom": -0.418, "structure_is_from": "the Materials Project"}, {"formula": "Y2Ni2Zn", "space_group": "Immm", "share_of_atoms": 0.143, "formation_energy_eV_per_atom": -0.426, "structure_is_by_analogy": true}], "energy_above_that_mixture_meV_per_atom": 76}, "structure": {"cell": {"a": 4.979, "c": 3.652}, "sites": [["Y", "2e", 0, 0.5, 0.5], ["Ni", "1a", 0, 0, 0], ["Zn", "1c", 0.5, 0.5, 0], ["C", "1b", 0, 0, 0.5]], "relaxed_in": "r²SCAN", "before_relaxation": {"source": "a calculated one from the Alexandria database", "space_group": "P4/mmm", "cell": {"a": 4.993, "c": 3.687}, "sites": [["Y", "2e", 0, 0.5, 0.5], ["Ni", "1a", 0, 0, 0], ["Zn", "1c", 0.5, 0.5, 0], ["C", "1b", 0, 0, 0.5]]}}, "notes_on_the_results": {"notes": ["The formation energy is relative to hcp Y (ferromagnetic in r²SCAN, unlike the real metal; the moments lower that metal by about 40 meV per Y atom), ferromagnetic fcc Ni, hcp Zn and graphite.", "Weak moments appear on a coarse mesh of k-points, but not on the finest."]}, "run_times": {"relaxation_and_ground_state": ["The learned potential PET-OMat, first guess at the structure, which DFT may not use (5 atoms): 7 s on 4 vCPUs (Intel Xeon).", "r²SCAN single point, 14 runs: from 6 s (5 atoms, 350 k-points, light settings) to 26 s (5 atoms, 900 k-points, spin-polarised) on 4 vCPUs (AMD EPYC), summing to 3.2 min.", "r²SCAN relaxation, 3 runs (5 atoms): from 13 s (900 k-points, 4 steps) to 38 s (432 k-points, spin-polarised, 5 steps) on 4 vCPUs (AMD EPYC), summing to 81 s.", "r²SCAN single point with band energies (5 atoms, 448 k-points, bands at 239 k-points): 7 s on 4 vCPUs (AMD EPYC).", "Together these used 19 vCPU-minutes."]}}